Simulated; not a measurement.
{"formula": "Y5Rh6Zn", "space_group": "Immm", "property": "relaxed structure and formation energy", "method": {"name": "r²SCAN", "program": "dft", "known_error": "On alloys and other crystals with few anions or none in our tests, it missed measured formation enthalpies by 0.05 eV per atom and volumes by 1.5% on average. Its competing phases and elements may have used any of our builds. Put on one zero, their energies agreed within 0.13 meV per atom in nine of ten, but about one magnetic run in fifty ended in another state."}, "notes": ["A learned potential took the relaxation's first steps, and DFT finished it. No distortion of lower symmetry was looked for, except any that an order of spins or orbitals brings, so the crystal may be unstable against one.", "The hull is built from a list of measured and predicted phases of these elements, in the same method. Most of those were relaxed by a learned potential and then loosely by DFT, which in a few left the potential's cell as it was.", "In our tests the cohesive energies of 22 transition metals missed by 0.4 eV per atom on average, and a compound carries its elements' errors in proportion.", "The states at the Fermi level are averaged over about 0.1 eV.", "A label such as Y1 counts that element's sites, in the structure's order.", "The formation energy is relative to hcp Y (ferromagnetic in r²SCAN, unlike the real metal; the moments lower that metal by about 40 meV per Y atom), fcc Rh and hcp Zn.", "Our list of phases has no other structure of this formula, so none was compared."], "values": {"formation_energy_eV_per_atom": -0.793, "energy_above_hull_meV_per_atom": 32, "cohesive_energy_eV_per_atom": 5.35, "band_gap_eV": 0.0, "states_at_fermi_level_per_eV_per_atom": 0.27, "unenhanced_sommerfeld_coefficient_mJ_per_K2_per_mol_of_atoms": 0.63, "density_g_per_cm3": 8.31, "volume_Å3_per_atom": 18.76, "magnetic_order": "none", "dimensions_of_bonding": 3, "is_polar": false, "nearest_neighbours_Å": {"Y–Rh": 2.76, "Rh–Zn": 2.85}, "neighbours": {"Y1": "8 Rh at 2.87 Å, 4 Y at 3.38 Å and 2 Zn at 3.39 Å", "Y2": "8 Rh (2 at 2.76, 4 at 2.90 and 2 at 3.13 Å), 2 Zn at 3.18 Å and 4 Y (2 at 3.41 and 2 at 3.42 Å)", "Y3": "8 Rh (2 at 2.86, 4 at 2.91 and 2 at 2.93 Å) and 6 Y (2 at 3.38, 2 at 3.41 and 2 at 3.42 Å)", "Rh1": "6 Y (2 at 2.76, 2 at 2.87 and 2 at 2.93 Å), 2 Zn at 2.93 Å and 5 Rh at 3.29 Å", "Rh2": "1 Zn at 2.85 Å, 7 Y at 2.86 to 3.13 Å and 6 Rh at 3.29 to 3.43 Å", "Zn": "8 Rh (4 at 2.85 and 4 at 2.93 Å) and 4 Y at 3.18 Å"}, "lowest_mixture_of_other_formulas": [{"formula": "Y2Rh2Zn", "space_group": "Immm", "share_of_atoms": 0.417, "formation_energy_eV_per_atom": -0.816, "structure_is_from": "OQMD"}, {"formula": "YRh", "space_group": "Pm-3m", "share_of_atoms": 0.333, "formation_energy_eV_per_atom": -0.874, "structure_is_from": "the Materials Project"}, {"formula": "YRh2", "space_group": "Fd-3m", "share_of_atoms": 0.25, "formation_energy_eV_per_atom": -0.774, "structure_is_from": "the Materials Project"}], "energy_above_that_mixture_meV_per_atom": 32}, "structure": {"cell": {"a": 4.71, "b": 6.784, "c": 14.092}, "sites": [["Y", "2a", 0, 0, 0], ["Y", "4i", 0, 0, 0.3488], ["Y", "4j", 0.5, 0, 0.1725], ["Rh", "4h", 0, 0.2576, 0.5], ["Rh", "8l", 0, 0.2525, 0.1632], ["Zn", "2d", 0.5, 0, 0.5]], "relaxed_in": "r²SCAN", "before_relaxation": {"source": "a calculated one from the Alexandria database", "space_group": "Immm", "cell": {"a": 4.739, "b": 6.832, "c": 14.223}, "sites": [["Y", "2a", 0, 0, 0], ["Y", "4i", 0, 0, 0.3478], ["Y", "4j", 0.5, 0, 0.1721], ["Rh", "4h", 0, 0.2579, 0.5], ["Rh", "8l", 0, 0.2515, 0.1639], ["Zn", "2d", 0.5, 0, 0.5]]}}, "notes_on_the_results": {"notes": ["No lower state came from starting with parallel spins."]}, "run_times": {"relaxation_and_ground_state": ["The learned potential PET-MAD, first guess at the structure, which DFT may not use (12 atoms): 11 s on 4 vCPUs (Intel Xeon).", "r²SCAN single point, 4 runs (12 atoms): from 9 s (144 k-points, light settings) to 22 s (144 k-points, spin-polarised, light settings) on 4 vCPUs (AMD EPYC), summing to 73 s.", "r²SCAN single point (12 atoms, 432 k-points): 13 s on 16 vCPUs (AMD EPYC).", "r²SCAN relaxation, 2 runs (12 atoms): 12 s (200 k-points, 5 steps) and 20 s (432 k-points, 4 steps) on 16 vCPUs (AMD EPYC).", "r²SCAN single point with band energies (12 atoms, 192 k-points, bands at 175 k-points): 14 s on 16 vCPUs (AMD EPYC).", "Together these used 21 vCPU-minutes."]}}